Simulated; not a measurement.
{"formula": "ScMgRh4Al2", "space_group": "P4/mmm", "property": "phonon-limited electrical resistivity", "method": {"name": "Harmonic phonons and their coupling to the electrons by linear response in r²SCAN, without spin–orbit coupling, and then the Boltzmann equation, whose result our own script scales to the converged plasma energy", "program": "dft", "known_error": "In our tests it gave 0.35 to 1.6 times the measured resistivities of 37 compounds, and typically 0.85 times."}, "notes": ["The mesh of phonons stands for a supercell 12 Å wide. The electrons' smearing of 0.4 eV, with which the phonons were calculated, can hide a weak charge-density wave. For the sums over the Fermi surface, the phonons and their coupling were interpolated onto a much denser mesh.", "The resistivity that is given without an axis is the inverse of the conductivity's mean over directions, the mean free path is a mean too, and the plasma energy a root mean square.", "In our tests on 20 superconductors, λ in r²SCAN was typically 1.5 times the value inferred from experiment."], "values": {"resistivity_300K_microohm_cm": 4.7, "resistivity_by_axis_300K_microohm_cm": {"a": 5.0, "c": 4.1}, "resistivity_rise_300K_percent_per_K": 0.38, "resistivity_77K_microohm_cm": 0.58, "resistivity_of_8nm_wire_along_best_of_three_axes_300K_microohm_cm": 17, "current_weighted_mean_free_path_300K_nm": 47, "drude_lifetime_300K_fs": 57, "electronic_thermal_conductivity_by_wiedemann_franz_300K_W_per_m_K": 160, "plasma_energy_eV": 4.3, "plasma_energy_by_axis_eV": {"a": 4.2, "c": 4.5}, "root_mean_square_fermi_speed_1e6_m_per_s": 0.69, "states_of_both_spins_at_fermi_level_per_eV_per_atom": 0.21, "electron_phonon_coupling_lambda": 0.08, "transport_electron_phonon_coupling": 0.08, "phonon_energy_below_which_half_of_the_transport_coupling_lies_meV": 20, "phonon_energy_below_which_half_of_the_resistivity_at_77K_lies_meV": 18}, "structure": {"cell": {"a": 4.322, "c": 6.117}, "sites": [["Sc", "1a", 0, 0, 0], ["Mg", "1d", 0.5, 0.5, 0.5], ["Rh", "4i", 0, 0.5, 0.2537], ["Al", "1b", 0, 0, 0.5], ["Al", "1c", 0.5, 0.5, 0]], "relaxed_in": "r²SCAN", "starting_structure": "a calculated one from the Open Quantum Materials Database"}, "ground_state": {"method": "r²SCAN", "program": "dft", "energy_above_hull_meV_per_atom": 0, "magnetic_order": "none"}, "notes_on_the_results": {"notes": ["In μΩ cm, the resistivity is 1207 times the transport coupling, λ_tr, over the square of the plasma energy in eV, times 0.93 for how fully 300 K excites the phonons, and times 0.96 for the rest: the current favours the states that scatter least, and the bands change within kT of the Fermi level. The rise with temperature and the value at 77 K are by Ziman's formula, which at 77 K lay 10 to 80% above the full Boltzmann equation in our tests.", "The wire is a square one along c, the best of three directions at right angles, whose walls scatter every electron diffusely. Wires in other directions may differ: in our two tests on cubic metals, they gave up to 7% more in NiAl, and about twice as much in ReO₃.", "The mean free path isn't scaled to the converged plasma energy, and its convergence with the mesh for the Fermi surface wasn't checked. With an eighth of the points on the mesh for the Fermi surface, the resistivity comes out 2% higher, and the wire's differs by 1%. The full mesh's density of states is within 3% of the converged one. The phonons' own mesh wasn't refined. At q = (0.5, 0, 0), q = (0.5, 0, 0.5), q = (0.5, 0.5, 0) and q = (0.5, 0.5, 0.5) in the reciprocal axes of the cell that is given, where a distortion would double the primitive cell, the phonons are merely interpolated, so an instability there could be missed."]}, "run_times": {"this_property": ["r²SCAN single point, 2 runs (8 atoms): 8 s (72 k-points) and 17 s (768 k-points) on 4 vCPUs (Intel Xeon).", "r²SCAN relaxation (8 atoms, 360 k-points, 3 steps): 17 s on 4 vCPUs (Intel Xeon).", "r²SCAN DFPT electron–phonon coupling with its ground state, Boltzmann resistivity and Eliashberg equations (8 atoms, 486 k-points, 18-point q-mesh, 9,216-point fine k- and q-mesh): 8.7 min on 60 vCPUs (Intel Xeon).", "Together these used 8.7 vCPU-hours."]}}